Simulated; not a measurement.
{"formula": "YbAu3Al7", "space_group": "R-3c", "property": "orbital make-up of the electronic states", "method": {"name": "r²SCAN, with Löwdin's projections of the states", "program": "our DFT code", "known_error": "In our tests on 61 crystals, our DFT code and VASP agreed within 0.05 eV on a centre and 1 point on a share nine times in ten, but another choice of orbitals often changes a share by 10 to 60% of itself, and typically moves a centre by 0.1 eV, or by 0.3 for an early metal's d and 0.7 for a metal's p."}, "notes": ["Our DFT code projects the states on free atoms' orbitals, made orthogonal by Löwdin's method, and our own script averages over energy, so counts and shares are approximate.", "A shell's centre is the mean energy of the middle 80% of its filled states, over all its element's atoms, and its marks are the means around their 10% and 90% points. Its count includes its share of the bonds, so a formally empty shell has one too.", "Energies are from the Fermi level, and states are counted down to −12 eV, or −17 for Yb 5d and Al 3p. A shell may have gaps between its marks, so its centre is a mean and needn't be a level. Weight in a distant band can pull a mark far out, and the centre too.", "Densities of states are of both spins, and are converged to about 5%, except beside narrow peaks and in dips. Those at the Fermi level are averaged over about 0.1 eV, so beside a steep edge they take in its tail.", "The rest of the states lies in shells that aren't named, such as most elements' outer s, or in no orbital, as between the atoms. Most metals' empty p shells aren't projected on, so their neighbours' counts and shares take in part of that weight.", "The d shell of Yb is wide enough to take in part of the neighbours' states, so its weight in the filled states and at the Fermi level can be too high.", "These states are calculated without spin–orbit coupling, which would split Au 5d and Yb 4f.", "The remaining notes are on the crystal's structure and ground state.", "r²SCAN binds trivalent Yb too weakly, by about 0.6 eV for each Yb atom beyond its usual error, and divalent YbCl₂ by 0.4, in our tests against measurement. It also puts Yb's filled 4f levels too high, which narrows the gap of a compound of divalent Yb or closes it."], "caution": "The crystal's structure or ground state is in some doubt; see the notes after the results.", "values": {"filled_shells": {"Yb 5d": {"electrons_per_atom": 2.2, "centre_eV": -3.26, "lower_mark_eV": -8.0, "upper_mark_eV": -0.3}, "Yb 4f": {"electrons_per_atom": 13.7, "centre_eV": -0.55, "lower_mark_eV": -0.8, "upper_mark_eV": -0.2}, "Au 5d": {"electrons_per_atom": 9.5, "centre_eV": -6.03, "lower_mark_eV": -7.0, "upper_mark_eV": -4.7}, "Al 3p": {"electrons_per_atom": 2.2, "centre_eV": -3.74, "lower_mark_eV": -8.1, "upper_mark_eV": -0.6}}, "states_at_the_fermi_level_per_eV_per_atom": 0.57, "mean_states_per_eV_per_atom_in_ranges_from_the_fermi_level": {"−1.5 to 0 eV": 1.22, "−0.3 to 0 eV": 1.05, "0 to 0.3 eV": 0.3, "0 to 1.5 eV": 0.19}, "shares_at_the_fermi_level_percent": {"Yb 4f": 55, "Al 3p": 26, "Yb 5d": 8, "Au 5d": 2, "the rest": 10}, "states_at_the_fermi_level_per_eV_per_atom_of_its_element": {"Yb 5d": 0.48, "Yb 4f": 3.45, "Au 5d": 0.044, "Al 3p": 0.23}}, "structure": {"cell": {"a": 8.033, "c": 21.094}, "sites": [["Yb", "6b", 0, 0, 0], ["Au", "18e", 0.3251, 0, 0.25], ["Al", "6a", 0, 0, 0.25], ["Al", "36f", 0.0103, 0.2056, 0.1373]], "relaxed_in": "r²SCAN", "starting_structure": "a measured one from the Crystallography Open Database"}, "ground_state": {"method": "r²SCAN", "program": "our DFT code", "energy_above_hull_meV_per_atom": 10, "magnetic_order": "antiferromagnetic", "kind_of_order_is_decided_in_this_method": false}, "notes_on_the_results": {"notes": ["Within 1.5 eV of the Fermi level the density of states, per eV and atom and averaged over about 0.1 eV, is highest (3.80) at −0.60 eV. It stays above half of that from −0.72 to −0.48 eV. Within 1.5 eV of the Fermi level it is lowest (0.049) at +1.00 eV.", "The remaining notes are on the crystal's structure and ground state.", "The magnetic order is undecided, since the lowest states are too close to rank with confidence. DFT often gives a metal weak moments that the real one lacks, so this one's may not be real.", "Spin–orbit coupling takes the ground state's density of states at the Fermi level from 0.57 to 0.81 per eV per atom. So large a change may come from a sharp peak, and is then unreliable."]}, "run_times": {"this_property": ["Our DFT code, r²SCAN single point with density of states (44 atoms, 75 k-points, 384-point k-mesh for the density of states, spin-polarised): 7.7 min on 16 vCPUs (AMD EPYC)."]}}